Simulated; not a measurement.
{"formula": "Fe2Zn", "space_group": "P-3m1", "property": "Bader charges", "method": {"name": "r²SCAN, with Bader's analysis of the density", "program": "our DFT code", "known_error": "In our tests on over 100 crystals, our DFT code's and VASP's mean charges of an element differed by 0.01 e in the median, and by about 0.3 e at most, in perchlorates, where our DFT code's match a calculation with all the electrons."}, "notes": ["A Bader charge is not an oxidation state: in a salt it's usually smaller, and in an alloy it also counts how the atoms share the space.", "Our own script averages the atoms' charges, and gives any maximum of the density on a bond between two like atoms of a non-metal or metalloid to those atoms.", "Electrons between the atoms, as in an electride, count as an atom's unless the density has a maximum there.", "The remaining notes are on the crystal's structure and ground state.", "r²SCAN puts the magnetic metals Cr, Fe and Co too low in energy beside many of their compounds, so one that has been made can seem unstable, most of all where that element is among its competing phases.", "r²SCAN can give a metal moments that are too large, or that the real one lacks, and can choose the wrong order."], "structure": {"cell": {"a": 4.097, "c": 2.491}, "sites": [["Fe", "2d", "1/3", "2/3", 0.3612], ["Zn", "1a", 0, 0, 0]], "relaxed_in": "r²SCAN", "starting_structure": "a calculated one from the Alexandria database"}, "values": {"mean_charges_e": {"Fe": 0.0, "Zn": -0.01}, "mean_basin_volumes_Å3": {"Fe": 12.1, "Zn": 12.0}}, "ground_state": {"method": "r²SCAN", "program": "our DFT code", "energy_above_hull_meV_per_atom": 46, "magnetic_order": "ferromagnetic"}, "run_times": {"this_property": ["Our DFT code, r²SCAN single point with Bader charges (3 atoms, 6,561 k-points, spin-polarised): 74 s on 4 vCPUs (AMD EPYC)."]}}